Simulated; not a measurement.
{"formula": "Cu2AlBS4", "space_group": "I-4", "property": "point defect", "of": {"defect": "interstitial H"}, "method": {"name": "r²SCAN supercell at one k-point, searched from several starting structures in PBEsol, corrected for its size, and set against HSE06's band edges", "program": "VASP 6.6.1, with our DFT code for the band edges and the permittivity, and pydefect 0.10.1 for the correction", "known_error": "Hydrogen's levels were 0.07 eV from measured ones on average in eight semiconductors, though in wide gaps it came out deep where a shallow state is also seen; formation energies were 0.5 eV off for Schottky and Frenkel pairs, nearly all in halides, and a like calculation of neutral oxygen vacancies was 0.8 eV off."}, "notes": ["Charges from +1 to −1 were calculated, in a supercell of 48 atoms whose images lie 9.5 Å apart. There, at one mean-value k-point, away from Γ, VASP relaxed eleven defect structures with PBEsol, and then, with r²SCAN, the best at each charge that the defect held. A relaxation stops, often at its first step in the second functional, once it is predicted to gain under 4 meV more in the first or 8 meV in the second, and that gain is counted. One that runs out of steps may have up to 50 meV left. The size correction (after Kumagai and Oba) uses a static permittivity of 8.5.", "H₂ is taken as no richer than at 1000 K and 1 bar, and all else is at 0 K. Steam and hydrogen's other gaseous compounds are counted only as solids at 0 K, so in a crystal that hydrogen reduces easily the true formation energy is higher.", "Only its likeliest places were calculated, so a lower one may have been missed. Only the nearest neighbours are listed, so longer bonds may be left out. HSE06 often makes so wide a gap too narrow, by a few tenths of an eV or, in the widest, by over 2 eV, so levels may lie further from one edge or both than is given, and one just inside the true gap may be missed. The edges' error also passes into the formation energies of charged states, and of those with a shallow or localised carrier.", "The remaining notes are on the crystal's structure and ground state.", "r²SCAN puts Cu's and Ag's filled d levels too high, so such a compound's gap is typically 0.6 to 1.1 eV too narrow, and can close."], "structure": {"cell": {"a": 5.122, "c": 9.85}, "sites": [["Cu", "2a", 0, 0, 0], ["Cu", "2c", 0, 0.5, 0.25], ["Al", "2b", 0, 0, 0.5], ["B", "2d", 0, 0.5, 0.75], ["S", "8g", 0.2192, 0.2794, 0.6362]], "relaxed_in": "r²SCAN", "starting_structure": "a calculated one, made by putting other elements into a structure from the Materials Project or the Crystallography Open Database and relaxing it with the learned potential PET-OMat"}, "values": {"host_band_gap_eV": 3.0, "stable_charges": [1, -1], "transition_levels": [{"charges": "+1/-1", "above_valence_band_eV": 1.19, "below_conduction_band_eV": 1.81}], "formation_energy_with_fermi_level_at_valence_band_top_eV": {"+1": 0.9, "0": 2.2, "-1": 3.28}, "formation_energy_with_fermi_level_in_mid_gap_eV": 1.78, "growth_for_these_energies": {"favours_the_defect": "most", "chemical_potentials_from_elements_at_0_K_eV": {"H": -0.71}, "in_equilibrium_with": ["H₂ gas at 1000 K and 1 bar"]}, "capture_of_a_carrier": {"charge_before": 1, "captures": "electron", "zero_phonon_line_eV": 1.7, "relaxation_energy_eV": 1.64, "mean_phonon_energy_meV": null, "huang_rhys_factor": null, "classical_barrier_to_nonradiative_capture_eV": null, "emission_peak_if_radiative_eV": null, "emission_width_at_300_K_eV": null}}, "ground_state": {"method": "r²SCAN", "program": "our DFT code", "energy_above_hull_meV_per_atom": 12, "magnetic_order": "none"}, "notes_on_the_results": {"notes": ["Aligned by the mean electrostatic potential, HSE06's valence-band top lies 0.76 eV below r²SCAN's, and its conduction-band bottom 0.08 eV above r²SCAN's, whose gap is 2.16 eV with the supercell's settings. Unless it is said below, a deep level stays put while those edges move, so its depth changes by that edge's shift.", "The level (+1/−1) takes more than one electron at once (negative U), and there the charge 0 lies 0.11 eV higher.", "At a charge of +1, it has 1 S at 1.37 Å. At a charge of −1, it has 1 B at 1.20 Å, and one B atom has moved 1.0 Å towards it.", "At a charge of +1 the defect can capture an electron from the conduction-band bottom, which frees 1.70 eV. The atoms then rearrange, by 7.9 amu^½ Å in mass-weighted distance, and give 1.64 eV to phonons, so the emission peaks at 0.06 eV. Of that relaxation, 0.05 eV is the correction for the cell's size, mostly for the ions' polarisation beyond it. The motion and its forces are only those within the cell. An atom moves by 1.5 Å or more, so that distance is too long if a like site lies nearer. By the forces that set off that motion, the phonons' mean energy is 76 meV, and so the Huang–Rhys factor is 22. That makes the band 0.83 eV wide at half its height in the cold, and 0.88 eV at 300 K. The two states' parabolas cross 0.00 eV up, which is the classical barrier to capture without light. Any error in HSE06's gap passes into these energies. This capture is at the level (+1/0), 1.30 eV above the valence-band top and 1.70 eV below the conduction-band bottom. That isn't among the levels above, since the state at a charge of 0 misses being stable by 0.11 eV where it comes nearest. In that state, with one unpaired electron and 63% of the atoms' spin on two Cu and one H, it has 2 Cu at 1.70 to 1.76 Å and 1 Al at 1.97 Å. One pair of parabolas doesn't describe so long a move, so the phonons' energy, the Huang–Rhys factor and the barrier can't be trusted. By these energies so much of what the capture frees goes to phonons that it would hardly give light, so its peak and width are only for information. In our tests in GaN, this method's emission peaks were 0.15 to 0.9 eV too low."]}, "run_times": {"this_property": ["Our DFT code, r²SCAN single point (8 atoms, 75 k-points): 6 s on 4 vCPUs (AMD EPYC).", "Our DFT code, HSE06 single point with band energies (8 atoms, 75 k-points, bands at 4 k-points): 32 s on 16 vCPUs (AMD EPYC).", "Our DFT code, r²SCAN single point with band energies (8 atoms, 128 k-points, bands at 4 k-points): 6 s on 4 vCPUs (AMD EPYC).", "Our DFT code, r²SCAN DFPT Γ-point phonons, permittivity and Born charges with their ground state (8 atoms, 128 k-points, further k-points of its own for the field's response): 17 s on 16 vCPUs (AMD EPYC).", "pydefect, finite-size charge corrections, 19 runs: 2 to 3 s each on 4 vCPUs (AMD EPYC), summing to 49 s.", "Its runs, timed or not, include those on the perfect crystal, and any on an element, but not those behind its hull of competing phases."]}}